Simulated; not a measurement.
{"formula": "Ca2FePdO6", "space_group": "P2_1/c", "property": "orbital make-up of the electronic states", "method": {"name": "r²SCAN+U (U = 2.5 eV on Fe), with Löwdin's projections of the states", "program": "our DFT code", "known_error": "In our tests on eleven compounds of Cr to Ni, VASP's U, which acts on other orbitals than our DFT code's, gave the d states 1 to 9 points more of the valence edge, in one made the lowest empty state another band's, and moved the d states' centre up by up to 0.4 eV and the anion's p down by up to 0.6 in the five where those were compared, while another choice of orbitals often changes a share by 10 to 60% of itself."}, "notes": ["Our DFT code projects the states on free atoms' orbitals, made orthogonal by Löwdin's method, and our own script averages over energy, so counts and shares are approximate.", "A shell's centre is the mean energy of the middle 80% of its filled states, over all its element's atoms, and its marks are the means around their 10% and 90% points. Its count includes its share of the bonds, so a formally empty shell has one too.", "What a shell has below the lowest energy that is counted, as in the 2s bands of N, O and F, is left out, so its count can be short.", "Energies are from the Fermi level, and states are counted down to −12 eV. A shell may have gaps between its marks, so its centre is a mean and needn't be a level. Weight in a distant band can pull a mark far out, and the centre too.", "The U lowers the filled states of the shell that it acts on and raises the empty ones, so these figures depend on its size.", "Densities of states are of both spins, and are converged to about 5%, except beside narrow peaks and in dips. Those at the Fermi level are averaged over about 0.1 eV, so beside a steep edge they take in its tail.", "The rest of the states lies in shells that aren't named, such as most elements' outer s, or in no orbital, as between the atoms. Most metals' empty p shells aren't projected on, so their neighbours' counts and shares take in part of that weight.", "The empty d shell of Ca is projected on for the shares, and not for the counts.", "The d shell of Ca is wide enough to take in part of the neighbours' states, so its weight at the Fermi level can be too high.", "The remaining notes are on the crystal's structure and ground state.", "r²SCAN+U can choose the wrong magnetic order, or give one to a crystal that really has none."], "caution": "The crystal's structure or ground state is in some doubt; see the notes after the results.", "structure": {"cell": {"a": 5.371, "b": 5.525, "c": 9.199, "beta": 125.04}, "sites": [["Ca", "4e", 0.2646, 0.0575, 0.7508], ["Fe", "2a", 0, 0, 0], ["Pd", "2d", 0.5, 0, 0.5], ["O", "4e", 0.1532, 0.0265, 0.2451], ["O", "4e", 0.2443, 0.7057, 0.0467], ["O", "4e", 0.343, 0.1997, 0.0448]], "relaxed_in": "r²SCAN+U (U = 2.5 eV on Fe)", "starting_structure": "a calculated one from the Alexandria database"}, "values": {"filled_shells": {"Fe 3d": {"electrons_per_atom": 5.6, "centre_eV": -5.73, "lower_mark_eV": -7.0, "upper_mark_eV": -1.9}, "Pd 4d": {"electrons_per_atom": 7.8, "centre_eV": -3.96, "lower_mark_eV": -6.1, "upper_mark_eV": -0.6}, "O 2p": {"electrons_per_atom": 5.1, "centre_eV": -2.55, "lower_mark_eV": -5.6, "upper_mark_eV": -0.7}}, "states_at_the_fermi_level_per_eV_per_atom": 0.52, "mean_states_per_eV_per_atom_in_ranges_from_the_fermi_level": {"−1.5 to 0 eV": 0.86, "−0.3 to 0 eV": 0.5, "0 to 0.3 eV": 0.32, "0 to 1.5 eV": 0.08}, "shares_at_the_fermi_level_percent": {"O 2p": 69, "Pd 4d": 16, "Fe 3d": 10, "Ca 3d": 2, "the rest": 4}, "states_at_the_fermi_level_per_eV_per_atom_of_its_element": {"Ca 3d": 0.049, "Fe 3d": 0.5, "Pd 4d": 0.85, "O 2p": 0.6}}, "ground_state": {"method": "r²SCAN+U", "program": "our DFT code", "energy_above_hull_meV_per_atom": 42, "magnetic_order": "antiferromagnetic"}, "notes_on_the_results": {"notes": ["Within 1.5 eV of the Fermi level the density of states, per eV and atom and averaged over about 0.1 eV, is highest (1.23) at −1.10 eV. It stays above half of that from −2.88 to −0.28 eV, which reaches beyond those 1.5 eV. Unaveraged, it is under 0.002, as in a gap or a very light band, from about +0.22 to +1.37 eV.", "The remaining notes are on the crystal's structure and ground state.", "The electrons with a U may settle in several states, and this is the lowest that a search found in this cell.", "The crystal comes out as a metal with its U, which suits insulators: a U favours moments, and an order of charges or orbitals that would open a gap can be missed."]}, "run_times": {"this_property": ["Our DFT code, r²SCAN+U single point with density of states, 2 runs (40 atoms, 112 k-points, 768-point k-mesh for the density of states, spin-polarised): 3.3 to 5.1 min each on 16 vCPUs (AMD EPYC).", "Of these, the runs added for the analysis of the shells (methods run: r²SCAN+U) used 52 vCPU-minutes.", "Of these, the runs added for the analysis of the Fermi level (methods run: r²SCAN+U) used 81 vCPU-minutes.", "A calculation may also rest on runs that weren't added for it."]}}